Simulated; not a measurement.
{"formula": "RuOF", "space_group": "P4_2/m", "property": "orbital make-up of the electronic states", "method": {"name": "r²SCAN, with Löwdin's projections of the states", "program": "our DFT code", "known_error": "In our tests on 61 crystals, our DFT code and VASP agreed within 0.05 eV on a centre and 1 point on a share nine times in ten, but another choice of orbitals often changes a share by 10 to 60% of itself, and typically moves a centre by 0.1 eV, or by 0.3 for an early metal's d and 0.7 for a metal's p."}, "notes": ["Our DFT code projects the states on free atoms' orbitals, made orthogonal by Löwdin's method, and our own script averages over energy, so counts and shares are approximate.", "A shell's centre is the mean energy of the middle 80% of its filled states, over all its element's atoms, and its marks are the means around their 10% and 90% points. Its count includes its share of the bonds, so a formally empty shell has one too.", "What a shell has below the lowest energy that is counted, as in the 2s bands of N, O and F, is left out, so its count can be short.", "Energies are from the valence-band top, and states are counted down to −12 eV. A shell may have gaps between its marks, so its centre is a mean and needn't be a level. Weight in a distant band can pull a mark far out, and the centre too.", "The shares of the highest filled and the lowest empty state are means over any states that are degenerate with them. Those within 0.3 eV can differ, since a flatter band nearby can outweigh that state.", "The rest of the states lies in shells that aren't named, such as most elements' outer s, or in no orbital, as between the atoms. Most metals' empty p shells aren't projected on, so their neighbours' counts and shares take in part of that weight.", "The remaining notes are on the crystal's structure and ground state.", "r²SCAN can choose the wrong magnetic order, or give one to a crystal that really has none."], "caution": "The crystal's structure or ground state is in some doubt; see the notes after the results.", "structure": {"cell": {"a": 6.662, "c": 3.118}, "sites": [["Ru", "4j", 0.2281, 0.2352, 0], ["O", "4j", 0.244, 0.9524, 0], ["F", "4j", 0.247, 0.5524, 0]], "relaxed_in": "r²SCAN", "starting_structure": "a calculated one from the Alexandria database"}, "values": {"filled_shells": {"Ru 4d": {"electrons_per_atom": 6.3, "centre_eV": -2.64, "lower_mark_eV": -7.8, "upper_mark_eV": -0.6}, "O 2p": {"electrons_per_atom": 4.7, "centre_eV": -6.0, "lower_mark_eV": -8.0, "upper_mark_eV": -3.0}, "F 2p": {"electrons_per_atom": 5.6, "centre_eV": -7.04, "lower_mark_eV": -8.5, "upper_mark_eV": -5.0}}, "shares_within_0.3_eV_of_the_valence_band_top_percent": {"Ru 4d": 69, "O 2p": 25, "F 2p": 4, "the rest": 3}, "shares_within_0.3_eV_of_the_conduction_band_bottom_percent": {"Ru 4d": 72, "O 2p": 22, "F 2p": 3, "the rest": 3}, "shares_of_the_highest_filled_state_percent": {"Ru 4d": 68, "O 2p": 24, "F 2p": 6, "the rest": 2}, "shares_of_the_lowest_empty_state_percent": {"Ru 4d": 77, "O 2p": 21, "F 2p": 1, "the rest": 1}}, "ground_state": {"method": "r²SCAN", "program": "our DFT code", "energy_above_hull_meV_per_atom": 72, "magnetic_order": "antiferromagnetic"}, "notes_on_the_results": {"notes": ["The remaining notes are on the crystal's structure and ground state.", "Without a U, the gap in r²SCAN of a compound with moments on an open d shell can be several times too narrow.", "The ground state leaves out spin–orbit coupling, which is strong on Ru, and can change or remove the moments, and with them the order and any gap."]}, "run_times": {"this_property": ["Our DFT code, r²SCAN single point with density of states (24 atoms, 81 k-points, 648-point k-mesh for the density of states, spin-polarised): 39 s on 16 vCPUs (AMD EPYC)."]}}